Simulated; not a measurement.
{"formula": "Pt2Cu2Zn7", "space_group": "Imm2", "property": "orbital make-up of the electronic states", "method": {"name": "r²SCAN, with Löwdin's projections of the states", "program": "our DFT code", "known_error": "In our tests on 61 crystals, our DFT code and VASP agreed within 0.05 eV on a centre and 1 point on a share nine times in ten, but another choice of orbitals often changes a share by 10 to 60% of itself, and typically moves a centre by 0.1 eV, or by 0.3 for an early metal's d and 0.7 for a metal's p."}, "notes": ["Our DFT code projects the states on free atoms' orbitals, made orthogonal by Löwdin's method, and our own script averages over energy, so counts and shares are approximate.", "A shell's centre is the mean energy of the middle 80% of its filled states, over all its element's atoms, and its marks are the means around their 10% and 90% points. Its count includes its share of the bonds, so a formally empty shell has one too.", "In our tests against measurement (in arXiv:1505.05245 and arXiv:2007.11150), r²SCAN put the d states of Zn and Cd 1.6 to 3.2 eV too high.", "Energies are from the Fermi level, and states are counted down to −12 eV, or −17 for Zn 3d. A shell may have gaps between its marks, so its centre is a mean and needn't be a level. Weight in a distant band can pull a mark far out, and the centre too.", "Densities of states are of both spins, and are converged to about 5%, except beside narrow peaks and in dips. Those at the Fermi level are averaged over about 0.1 eV, so beside a steep edge they take in its tail.", "These states are calculated without spin–orbit coupling, which would split Pt 5d."], "caution": "Some of these results are doubtful; see the notes after them.", "structure": {"cell": {"a": 4.144, "b": 10.528, "c": 7.092}, "sites": [["Pt", "4d", 0, 0.2314, 0], ["Cu", "2a", 0, 0, 0.2851], ["Cu", "2b", 0, 0.5, 0.0019], ["Zn", "2a", 0, 0, 0.9325], ["Zn", "4d", 0, 0.1275, 0.5871], ["Zn", "4d", 0, 0.3502, 0.314], ["Zn", "4d", 0, 0.3711, 0.694]], "relaxed_in": "r²SCAN", "starting_structure": "a calculated one from the Alexandria database"}, "values": {"filled_shells": {"Pt 5d": {"electrons_per_atom": 9.4, "centre_eV": -3.59, "lower_mark_eV": -6.1, "upper_mark_eV": -2.1}, "Cu 3d": {"electrons_per_atom": 9.8, "centre_eV": -3.19, "lower_mark_eV": -4.4, "upper_mark_eV": -2.4}, "Zn 3d": {"electrons_per_atom": 10.0, "centre_eV": -7.57, "lower_mark_eV": -8.1, "upper_mark_eV": -6.9}}, "states_at_the_fermi_level_per_eV_per_atom": 0.27, "mean_states_per_eV_per_atom_in_ranges_from_the_fermi_level": {"−1.5 to 0 eV": 0.32, "−0.3 to 0 eV": 0.3, "0 to 0.3 eV": 0.25, "0 to 1.5 eV": 0.21}, "shares_at_the_fermi_level_percent": {"Pt 5d": 13, "Cu 3d": 5, "Zn 3d": 2, "the rest": 80}, "states_at_the_fermi_level_per_eV_per_atom_of_its_element": {"Pt 5d": 0.19, "Cu 3d": 0.078, "Zn 3d": 0.007}}, "ground_state": {"method": "r²SCAN", "program": "our DFT code", "energy_above_hull_meV_per_atom": 46, "magnetic_order": "none"}, "notes_on_the_results": {"notes": ["Within 1.5 eV of the Fermi level the density of states, per eV and atom and averaged over about 0.1 eV, is highest (0.35) at the lower end of that range. Within 1.5 eV of the Fermi level it is lowest (0.19) at +1.30 eV.", "The rest of the states lies in shells that aren't named, such as most elements' outer s, or in no orbital, as between the atoms. At the Fermi level it is so large that the named shells are a poor description. Most metals' empty p shells aren't projected on, so their neighbours' counts and shares take in part of that weight.", "The remaining notes are on the crystal's structure and ground state.", "The crystal's relaxation moved far from the starting structure."]}, "run_times": {"this_property": ["Our DFT code, r²SCAN single point with density of states (11 atoms, 9×9×9 k-mesh, 17×17×17 k-mesh for the density of states): 1.7 min on 16 vCPUs (AMD EPYC)."]}}